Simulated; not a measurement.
{"formula": "Ag2Ga5Al5", "space_group": "C2/m", "property": "optical response and colour of a metal", "method": {"name": "r²SCAN", "program": "dft", "known_error": "In our tests on 21 metals, its reflectance near 633 nm missed the measured one by 4 percentage points in the median, but by 19 to 28 in copper, TiN and AuAl₂, and in an earlier test by 38 in VN."}, "notes": ["The spectrum is that of independent particles, without local fields or spin–orbit coupling. The free electrons' damping isn't calculated, but taken as 0.1 eV. The transitions between bands are smeared by 0.1 eV, and their lifetimes, which would smooth peaks and dips, are left out.", "A reflectance is a flat surface's at normal incidence, and the colour is that of its mirror reflection in daylight. They and ε are means over polarisations. The film is free-standing and has that mean ε, and the sunlight is AM1.5G. The sphere is far smaller than the wavelength, and a value for a range is a mean over photon energy.", "The lowest plasmon is taken as the first energy at which ε₁ rises through zero with an ε₂ under 2, or under 5 if that zero is sharp. The strongest peak of energy loss can lie far higher. Over 8 eV ε₁ often grazes zero, so the plasmon can be many eV wide, and another zero could have counted. Its energy hasn't been tested against measurement."], "structure": {"cell": {"a": 12.992, "b": 2.94, "c": 11.032, "beta": 98.05}, "sites": [["Ag", "4i", 0.473, 0, 0.2596], ["Ga", "2a", 0, 0, 0], ["Ga", "4i", 0.1489, 0, 0.3785], ["Ga", "4i", 0.3065, 0, 0.0993], ["Al", "2d", 0, 0.5, 0.5], ["Al", "4i", 0.1714, 0, 0.6335], ["Al", "4i", 0.3541, 0, 0.8476]], "relaxed_in": "r²SCAN", "starting_structure": "a calculated one from the Alexandria database"}, "values": {"unscreened_plasma_energy_of_free_electrons_eV": 7.1, "least_unscreened_plasma_energy_over_polarisations_eV": 6.31, "polarisation_of_plasmon_and_onset": "in the direction in which the crystal conducts best", "lowest_plasmon_eV": 13.43, "interband_onset_eV": null, "reflectance_percent": {"450 nm": 87, "550 nm": 88, "633 nm": 87, "650 nm": 87}, "permittivity_at_633_nm": {"ε1": -48, "ε2": 29}, "interband_ε2": {"0.5 eV": 221, "0.75 eV": 152, "1 eV": 105, "1.25 eV": 80, "1.5 eV": 57, "2 eV": 27, "3 eV": 8.2, "5 eV": 1.9}, "plasmonic_quality_−ε1/ε2_at_633_nm": 1.7, "colour_CIELAB": {"L*": 95, "a*": 0, "b*": 0, "C*": 0}, "sunlight_absorbed_by_an_opaque_piece_percent": 13, "daylight_through_a_10_nm_film_percent": 9, "width_of_hyperbolic_range_eV": 0.0, "absorption_of_a_small_sphere_in_water_um2_per_um3": {"400 to 700 nm": 3.8, "700 to 1350 nm": 1.1}, "mean_interband_ε2_from_800_to_2500_nm": 115}, "ground_state": {"method": "r²SCAN", "program": "dft", "energy_above_hull_meV_per_atom": 132, "magnetic_order": "none"}, "notes_on_the_results": {"notes": ["The free electrons' plasma energy is 7.10 eV (7.9 along b, 7.0 at 24° from c and 6.3 at 32° from a). The plasmon is given for light polarised in the direction in which the crystal conducts best. With the transitions between bands, the lowest plasmon lies at 13.43 eV, where that polarisation's ε₁ rises through zero and ε₂, with the free electrons' part, is 0.34.", "For light polarised in the direction in which the crystal conducts best, the ε₂ of the transitions between bands is already over 1 at 0.3 eV, the lowest energy that is looked at, so no onset is given. A clear window, in which it stays under 1 just above the plasmon, is looked for only where the plasmon lies under 5 eV.", "At 633 nm, depending on the polarisation, the reflectance runs from 84 to 91%, a contrast of 7 points.", "The absorption of a small sphere of it in water has no strong, clear peak between 0.5 and 5 eV, but rises to 54 μm² per μm³ by 5 eV. The sphere's plasmon needs ε₁ near −3.5 and a small ε₂."]}, "run_times": {"this_property": ["r²SCAN single point with independent-particle optics (12 atoms, 300 k-points, 124 bands, k·p interpolation between the k-points): 72 s on 16 vCPUs (Intel Xeon)."]}}